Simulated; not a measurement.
{"title": "The residual resistivity of NiAl (CsCl type) with Pd on sites of Ni, 25.0 for each 100 of all its sites, which is 50% of its Ni sites", "composition, at.%": {"Ni": 25.0, "Al": 50.0, "Pd": 25.0}, "the perfect crystal": "NiAl (CsCl type), Pm-3m (221)", "series": ["The residual resistivity of NiAl (CsCl type) with Pd on sites of Ni", "The residual resistivity of NiAl (CsCl type) with defects, about 25 for each 100 of all the crystal's sites", "The residual resistivity of aluminides with Pd on sites of the other element, about 25 for each 100 of all the crystal's sites"], "method": "The Kubo–Greenwood formula, summed by our own script on the levels and velocities of plane-wave PAW DFT in VASP 6.6.1, in r²SCAN, PBEsol and LDA, all on structures that PBEsol relaxed at 400 eV on 2×2×2 k-points. Each method has one self-consistent run on each cell, on 8 other inequivalent k-points, at 400 eV, with a Gaussian smearing of 0.1 eV and the PBE PAW datasets Al, Ni and Pd. These cells have no spin, since PBEsol, begun with parallel moments, had kept none over 0.15 μB by the end of its relaxation, though its iterations can lose weak ones. A periodic cell conducts perfectly by itself, so each one's conductivity, as a mean over directions, was summed with an added scattering rate η of 0.1 to 0.5 eV (a Lorentzian's half width), and fitted to 1/(ρ + aη) + cη. The result is the cells' mean ρ, and the extrapolation is our own. The atoms are at rest, so it leaves out phonons, as well as grain boundaries, surfaces, spin–orbit coupling and localisation beyond the cell.", "structures found by": "Three supercells of different shapes each had 106 Ni and 106 Al sites. In each, 53 random Ni atoms were replaced by Pd. Each cell was shaken and relaxed on the learned potential PET-MAD, and PBEsol then relaxed its atoms and its cell. The disorder is frozen in, and wasn't annealed. We didn't calculate whether the crystal would hold so much, or would hold it in this form, so a real film may instead have other defects, clusters or a second phase.", "our tests": "We compared about 680 of our results with about 3 defects for each 100 sites, in PBEsol, with the dilute limit by another method and program, which they needn't match exactly. In hosts with ample carriers, about 530 defects with no spin gave a median of 0.99 times that limit, with four fifths between 0.78 and 1.22 times, and all between 0.3 and 2.5. Another 70 weak scatterers, whose limit is under 5 µΩ·cm, gave 0.8 to 2.3 times, and 34 that were run with spin 0.2 to 1.9. In semimetals and other hosts with few carriers, 46 gave 0.1 to 3.3 times. That leaves out the cases that we call unresolved and ten whose guests lay in another place, and no larger amount was compared. The functionals share these errors, so their spread is no bound on them.", "lab check": "This method narrowly passed its lab check on crystals. r²SCAN (or PBEsol, for three with moments) was off by a factor of 1.32 on average, where our limit for passing is 1.35, against the measured residual resistivities of 21 crystals with 2 to 26% of vacancies or solutes. It gave 0.6 to 1.3 times the measured value, but 3.5 times for one nitride whose perfect crystal is unstable. It put in the right order all ten pairs that differ only in amount, and whose measured values differ by over 20%. None had interstitials or exchanged atoms, and none was of NiAl, TiN, Ru, Mo, Rh or Ir.", "results": {"r²SCAN": {"the residual resistivity, in µΩ·cm": 3.7, "the same from each cell alone, µΩ·cm": [3.4, 4.1, 3.7], "the same from η of 0.2 to 0.6 eV, µΩ·cm": 4.2, "the same for the perfect crystal, which should give zero, µΩ·cm": 0.3, "states at the Fermi level, per eV and atom": 0.34, "the perfect crystal's states there": 0.38}, "PBEsol": {"the residual resistivity, in µΩ·cm": 3.5, "the same from each cell alone, µΩ·cm": [3.2, 3.8, 3.6], "the same from η of 0.2 to 0.6 eV, µΩ·cm": 4.0, "the same for the perfect crystal, which should give zero, µΩ·cm": 0.3, "states at the Fermi level, per eV and atom": 0.35, "the perfect crystal's states there": 0.39}, "LDA": {"the residual resistivity, in µΩ·cm": 3.5, "the same from each cell alone, µΩ·cm": [3.1, 3.7, 3.6], "the same from η of 0.2 to 0.6 eV, µΩ·cm": 3.9, "the same for the perfect crystal, which should give zero, µΩ·cm": 0.3, "states at the Fermi level, per eV and atom": 0.35, "the perfect crystal's states there": 0.39}}, "the methods' range, as % of their mean": 6, "the resistivity over the number of defects for each 100 of all the sites, µΩ·cm": {"r²SCAN": 0.15, "PBEsol": 0.14, "LDA": 0.14}, "each element's rough share of the states at the Fermi level within the atoms' spheres, in r²SCAN, %": {"Ni": 54, "Al": 11, "Pd": 35}, "the relaxed cells, in PBEsol": {"density, g/cm³": 7.03, "the perfect crystal's density, g/cm³": 6.1, "swelling over the perfect crystal with as many sites, % by volume (unsure by 0.5 points or more)": 10.9, "the largest principal strain of any cell against the perfect crystal, at equal volumes, % (unsure by up to 2 points)": 0.4, "rms move of the atoms from their sites, Å": 0.08, "shortest and typical distance from an atom of the first element to the nearest of the second, Å": {"Ni–Ni": [2.84, 2.92], "Ni–Pd": [2.85, 2.93], "Ni–Al": [2.42, 2.49], "Pd–Pd": [2.87, 2.94], "Pd–Al": [2.51, 2.56], "Al–Al": [2.68, 2.83]}}, "the first cell": {"vectors, Å": [[0.008, -11.834, 5.909], [2.949, -5.909, -11.799], [14.816, 2.955, 2.967]], "atoms, Å": [["Al", 4.34, -10.28, -7.42], ["Al", 4.43, -16.2, -4.33], ["Al", 4.46, -13.41, -4.37], ["Al", 4.46, -13.41, -1.42], ["Al", 4.35, -10.26, -4.42], ["Al", 4.37, -10.29, -1.44], ["Al", 4.45, -10.3, 1.45], ["Al", 4.46, -10.24, 4.49], ["Al", 4.34, -7.39, -7.37], ["Al", 4.4, -7.36, -4.48], ["Al", 4.34, -7.4, -1.46], ["Al", 4.43, -7.36, 1.48], ["Al", 4.53, -7.42, 4.48], ["Al", 4.4, -4.41, -7.33], ["Al", 4.45, -4.49, -4.54], ["Al", 4.37, -4.48, -1.43], ["Al", 4.35, -4.44, 1.47], ["Al", 7.45, -10.37, -7.33], ["Al", 4.47, -13.36, 1.38], ["Al", 4.37, -1.53, -1.42], ["Al", 4.38, -1.53, 1.51], ["Al", 7.37, -16.19, -4.41], ["Al", 7.37, -13.37, -4.46], ["Al", 7.32, -13.29, -1.38], ["Al", 7.49, -10.31, -4.43], ["Al", 7.44, -10.39, -1.42], ["Al", 7.39, -10.39, 1.46], ["Al", 7.35, -10.27, 4.44], ["Al", 7.39, -7.39, -7.37], ["Al", 7.43, -7.36, -4.38], ["Al", 7.47, -7.34, -1.59], ["Al", 7.36, -7.39, 1.58], ["Al", 7.32, -7.35, 4.47], ["Al", 10.38, -13.23, -4.47], ["Al", 7.32, -4.43, -7.36], ["Al", 7.37, -4.49, -4.4], ["Al", 7.46, -4.49, -1.59], ["Al", 7.39, -4.5, 1.55], ["Al", 10.3, -10.44, -7.28], ["Al", 7.39, -13.29, 1.42], ["Al", 7.44, -1.52, -1.51], ["Al", 7.38, -1.45, 1.53], ["Al", 10.31, -7.41, -7.37], ["Al", 10.32, -16.26, -4.4], ["Al", 10.46, -13.24, -1.39], ["Al", 10.34, -10.4, -4.45], ["Al", 10.42, -10.39, -1.44], ["Al", 10.46, -10.34, 1.42], ["Al", 10.5, -10.31, 4.48], ["Al", 10.27, -7.46, -4.38], ["Al", 10.39, -7.4, -1.48], ["Al", 10.53, -7.39, 1.5], ["Al", 10.51, -7.36, 4.47], ["Al", 13.39, -13.2, -4.44], ["Al", 10.38, -4.44, -7.38], ["Al", 10.39, -4.36, -4.37], ["Al", 10.41, -4.4, -1.51], ["Al", 10.54, -4.45, 1.5], ["Al", 10.51, -4.46, 4.48], ["Al", 10.42, -1.5, -4.45], ["Al", 10.44, -1.57, -1.48], ["Al", 10.51, -1.54, 1.45], ["Al", 13.46, -7.43, -7.31], ["Al", 10.47, 1.49, 1.42], ["Al", 13.32, -13.2, -1.44], ["Al", 13.42, -10.42, -4.4], ["Al", 13.35, -10.43, -1.47], ["Al", 13.27, -10.34, 1.42], ["Al", 13.33, -10.32, 4.54], ["Al", 13.48, -7.42, -4.4], ["Al", 13.35, -7.4, -1.48], ["Al", 13.22, -7.38, 1.48], ["Al", 13.29, -7.39, 4.5], ["Al", 13.33, -7.36, 7.3], ["Al", 13.35, -4.43, -7.3], ["Al", 13.34, -4.44, -4.42], ["Al", 13.3, -4.4, -1.44], ["Al", 13.29, -4.37, 1.48], ["Al", 13.32, -4.39, 4.49], ["Al", 16.23, -10.35, -4.46], ["Al", 13.25, -1.48, -4.49], ["Al", 13.31, -1.53, -1.37], ["Al", 13.34, -1.57, 1.43], ["Al", 13.35, -1.56, 4.53], ["Al", 13.34, 1.48, 1.36], ["Al", 16.33, -4.47, -7.24], ["Al", 16.3, -13.23, -1.36], ["Al", 16.21, -10.42, -1.44], ["Al", 16.32, -10.46, 1.47], ["Al", 1.41, -13.34, 1.52], ["Al", 16.26, -7.37, -4.42], ["Al", 16.27, -7.32, -1.53], ["Al", 1.54, -10.25, -1.47], ["Al", 1.42, -10.3, 1.51], ["Al", 1.42, -10.33, 4.39], ["Al", 16.35, -4.5, -4.41], ["Al", 16.32, -4.47, -1.52], ["Al", 1.48, -7.34, -1.42], ["Al", 1.41, -7.33, 1.46], ["Al", 4.38, -13.33, -7.4], ["Al", 16.39, -1.45, -4.43], ["Al", 1.45, -4.45, -4.44], ["Al", 1.42, -4.49, -1.44], ["Al", 1.45, -4.45, 1.49], ["Al", 1.41, -1.52, -1.51], ["Al", 4.41, -7.47, -10.24], ["Ni", 17.75, -8.89, -5.87], ["Ni", 2.98, -14.78, -2.91], ["Ni", 2.93, -8.91, -8.83], ["Ni", 2.93, -8.85, -5.9], ["Ni", 2.93, -8.84, -2.96], ["Ni", 2.91, -8.8, 0.04], ["Ni", 2.96, -5.89, -8.83], ["Ni", 2.93, -5.91, -5.94], ["Ni", 2.9, -5.91, 0.03], ["Ni", 2.94, -2.98, -5.88], ["Ni", 2.9, -3.0, 0.02], ["Ni", 5.87, -14.79, -5.9], ["Ni", 5.91, -14.79, -2.89], ["Ni", 5.89, -11.81, 0.0], ["Ni", 5.86, -8.88, -8.83], ["Ni", 5.92, -8.84, 2.96], ["Ni", 5.95, -8.84, 5.94], ["Ni", 5.9, -5.92, -5.89], ["Ni", 5.86, -5.93, -2.97], ["Ni", 5.88, -5.93, 2.97], ["Ni", 5.92, -3.0, -5.9], ["Ni", 8.85, -11.85, -5.86], ["Ni", 8.93, -11.83, 0.03], ["Ni", 8.88, -8.89, -5.87], ["Ni", 8.9, -8.89, -2.93], ["Ni", 8.84, -5.9, -8.84], ["Ni", 8.95, -5.88, -2.98], ["Ni", 8.91, -2.97, -2.97], ["Ni", 11.9, -11.81, -5.89], ["Ni", 11.88, -11.82, -2.99], ["Ni", 11.86, -11.8, 0.01], ["Ni", 11.88, -8.87, -0.03], ["Ni", 11.89, -8.88, 2.99], ["Ni", 11.88, -8.83, 5.93], ["Ni", 11.87, -5.9, -0.02], ["Ni", 11.91, -5.9, 3.0], ["Ni", 11.9, -5.9, 5.91], ["Ni", 11.85, -2.97, -5.89], ["Ni", 11.89, -2.93, -2.97], ["Ni", 11.86, -3.0, -0.02], ["Ni", 11.92, -2.97, 3.0], ["Ni", 11.89, -0.05, 0.01], ["Ni", 14.84, -11.83, -2.92], ["Ni", 14.78, -11.85, 0.06], ["Ni", 14.83, -8.89, -5.84], ["Ni", 14.83, -8.9, -2.94], ["Ni", 14.81, -8.84, 5.92], ["Ni", 14.85, -5.91, -5.86], ["Ni", 14.8, -5.9, -2.96], ["Ni", 14.77, -5.88, 5.9], ["Ni", 14.84, -2.97, 0.02], ["Ni", 14.76, -2.95, 2.98], ["Ni", 14.78, -0.06, 0.01], ["Pd", 17.74, -2.96, -8.79], ["Pd", 2.92, -14.78, -5.9], ["Pd", 2.92, -11.83, -5.91], ["Pd", 2.94, -11.85, -2.96], ["Pd", 2.93, -11.84, 0.01], ["Pd", 2.94, -11.83, 2.96], ["Pd", 2.96, -8.84, 2.95], ["Pd", 2.93, -5.93, -2.99], ["Pd", 2.95, -5.9, 3.0], ["Pd", 2.94, -2.99, -2.97], ["Pd", 2.9, 0.01, 0.01], ["Pd", 5.88, -11.83, -5.87], ["Pd", 5.9, -11.81, -2.93], ["Pd", 5.87, -11.82, 2.96], ["Pd", 5.91, -8.85, -5.93], ["Pd", 5.91, -8.85, -2.95], ["Pd", 5.94, -8.85, 0.01], ["Pd", 5.88, -5.92, -8.81], ["Pd", 5.93, -5.93, -0.03], ["Pd", 5.9, -2.99, -2.98], ["Pd", 5.94, -2.99, 0.0], ["Pd", 5.91, -3.01, 2.98], ["Pd", 5.9, 0.0, 0.02], ["Pd", 8.87, -14.76, -2.91], ["Pd", 8.89, -11.85, -2.91], ["Pd", 8.92, -11.84, 2.95], ["Pd", 8.91, -8.85, 0.0], ["Pd", 8.95, -8.87, 2.96], ["Pd", 8.92, -8.83, 5.92], ["Pd", 8.88, -5.91, -5.9], ["Pd", 8.94, -5.92, 0.04], ["Pd", 8.96, -5.92, 3.02], ["Pd", 8.88, -2.95, -5.89], ["Pd", 8.9, -2.99, 0.03], ["Pd", 8.97, -2.98, 2.98], ["Pd", 8.94, 0.0, -0.02], ["Pd", 11.89, -14.75, -2.92], ["Pd", 11.89, -11.83, 2.99], ["Pd", 11.87, -8.9, -5.88], ["Pd", 11.88, -8.93, -2.94], ["Pd", 11.89, -5.92, -8.85], ["Pd", 11.86, -5.95, -5.87], ["Pd", 11.87, -5.94, -2.96], ["Pd", 11.91, -0.01, 2.98], ["Pd", 14.85, -14.74, -2.94], ["Pd", 14.79, -11.86, 2.95], ["Pd", 14.82, -8.85, 0.01], ["Pd", 14.79, -8.87, 2.95], ["Pd", 14.8, -5.86, 0.01], ["Pd", 14.76, -5.89, 2.97], ["Pd", 14.83, -2.94, -5.87], ["Pd", 14.8, -2.97, -2.94], ["Pd", 14.78, -0.03, 2.97]]}, "run_times": ["relaxations with the learned potential PET-MAD, and not DFT, 4 runs (212 atoms): 27 to 32 s each on 4 vCPUs (AMD EPYC, Intel Xeon).", "PBEsol test for moments, in VASP, 4 runs (212 atoms): 1,726 to 2,322 s each on 32 vCPUs (AMD EPYC, Intel Xeon).", "PBEsol relaxation, in VASP, 4 runs (212 atoms): 535 to 2,213 s each on 32 vCPUs (AMD EPYC, Intel Xeon).", "r²SCAN single point with optical matrix elements, in VASP, 6 runs (212 atoms): 2,236 to 4,565 s each on 32 vCPUs (AMD EPYC, Intel Xeon).", "PBEsol single point with optical matrix elements, in VASP, 6 runs (212 atoms): 1,692 to 2,655 s each on 32 vCPUs (AMD EPYC).", "LDA single point with optical matrix elements, in VASP, 6 runs (212 atoms): 1,559 to 3,003 s each on 32 vCPUs (AMD EPYC, Intel Xeon)."]}